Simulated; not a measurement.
{"formula": "C6H6KNaO7", "space_group": "P-1", "property": "band gap under pressure", "method": {"name": "r²SCAN+rVV10, from cells of slightly less and more volume with the shape and atoms relaxed, at 0 K", "program": "dft", "known_error": "In our tests of r²SCAN on nine mostly stiff crystals without moments, the gap's dE/d ln V was on average 1.0 eV from the measured one and its dE/dP 7 meV per GPa, though a soft crystal's error per GPa can be many times that."}, "notes": ["The remaining notes are on the crystal's structure and ground state.", "The gap in r²SCAN+rVV10 is typically 20 to 30% too narrow, by our tests."], "caution": "Some of these results are doubtful; see the notes after them.", "values": {"gap_slope_with_pressure_meV_per_GPa": -43.8, "gap_slope_with_log_volume_eV": 0.93, "least_direct_gap_slope_with_log_volume_eV": 0.75, "hydrostatic_bulk_modulus_GPa": 21.3}, "structure": {"cell": {"a": 5.808, "b": 8.194, "c": 10.039, "alpha": 72.94, "beta": 76.57, "gamma": 71.22}, "sites": [["K", "2i", 0.1904, 0.2036, 0.7125], ["Na", "2i", 0.2645, 0.8768, 0.5531], ["H", "1a", 0, 0, 0], ["H", "1h", 0.5, 0.5, 0.5], ["H", "2i", 0.0928, 0.5966, 0.6584], ["H", "2i", 0.2002, 0.3861, 0.0022], ["H", "2i", 0.412, 0.6375, 0.8305], ["H", "2i", 0.3655, 0.558, 0.0981], ["H", "2i", 0.4351, 0.2019, 0.0668], ["C", "2i", 0.0892, 0.1518, 0.107], ["C", "2i", 0.2143, 0.3456, 0.2229], ["C", "2i", 0.2431, 0.275, 0.0933], ["C", "2i", 0.2517, 0.1899, 0.354], ["C", "2i", 0.4079, 0.533, 0.3073], ["C", "2i", 0.4046, 0.451, 0.1916], ["O", "2i", 0.0259, 0.5385, 0.7525], ["O", "2i", 0.0421, 0.8975, 0.7818], ["O", "2i", 0.1114, 0.1044, 0.9919], ["O", "2i", 0.0817, 0.1971, 0.4588], ["O", "2i", 0.3541, 0.6947, 0.2919], ["O", "2i", 0.4451, 0.0663, 0.349], ["O", "2i", 0.4796, 0.419, 0.4222]], "relaxed_in": "r²SCAN+rVV10", "starting_structure": "a measured one from the Crystallography Open Database"}, "ground_state": {"method": "r²SCAN+rVV10", "program": "dft", "energy_above_hull_meV_per_atom": 121, "band_gap_eV": 5.15, "magnetic_order": "none"}, "notes_on_the_results": {"notes": ["With 2% less and more volume (steps of 0.02 in ln V), and the shape and atoms relaxed, the pressure changes by +0.46 and −0.40 GPa, which is a bulk modulus of 21.3 GPa. Each 1% of volume changes a by 0.31%, b by 0.22% and c by 0.28%, and the angles too.", "The r²SCAN+rVV10 gap changes by −20 meV when squeezed and by +17 meV when stretched, so dE/d ln V is 0.93 eV and dE/dP is −43.8 meV per GPa.", "The least direct gap changes by −16 meV when squeezed and by +14 meV when stretched, so its dE/d ln V is 0.75 eV and its dE/dP is −35.0 meV per GPa.", "A slope of under 1 eV in the volume is within the method's error, so even its sign is unsure.", "The remaining notes are on the crystal's structure and ground state.", "Its volume ends 5% smaller than in the measured structure from which it began."]}, "run_times": {"this_property": ["r²SCAN+rVV10 relaxation in a fixed cell, 11 runs (42 atoms, 105 k-points): from 38 s (4 steps) to 84 s (8 steps) on 16 vCPUs (AMD EPYC), summing to 11 min.", "r²SCAN+rVV10 single point with band energies, 3 runs (42 atoms, 24 k-points, bands at 80 k-points): 17 to 21 s each on 16 vCPUs (AMD EPYC), summing to 55 s.", "Together these used 3.3 vCPU-hours."]}}